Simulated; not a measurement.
{"formula": "CuTiPSe5", "space_group": "P-1", "property": "point defect", "of": {"defect": "Cu on Ti's site", "site": ["Ti", "2i", 0.2256, 0.4997, 0.4998]}, "method": {"name": "DD-RSH-CAM supercell at one k-point, with the atoms held where r²SCAN+rVV10 left them after a search in PBEsol, and corrected for its size", "program": "VASP 6.6.1, with our DFT code for the band gap and the permittivities, and pydefect 0.10.1 for the correction"}, "notes": ["Charges from +1 to −3 were calculated, in a supercell of 96 atoms whose images lie 11.4 Å apart. There, at one mean-value k-point, away from Γ, VASP relaxed 21 defect structures with PBEsol, and then, with r²SCAN+rVV10, the best at each charge that the defect held. A relaxation stops, often at its first step in the second functional, once it is predicted to gain under 4 meV more in the first or 8 meV in the second, and that gain is counted. One that runs out of steps may have up to 50 meV left. The size correction (after Kumagai and Oba) uses a static permittivity of 6.7 to 19.0 by axis, from our DFT code's perturbation theory with r²SCAN. That functional gives this crystal a direct gap of only 0.40 eV, so the permittivity is a rough one, from a coarse k-mesh that avoids the points of high symmetry. Of two sites it is on the one that is lowest at a charge of −3, by 0.08 eV in PBEsol. Its other charges were started only there, and on another site its levels may differ.", "Each charge's spin was chosen at a k-point that splits degenerate levels, and in PBEsol unless another came close there, so a higher one may be the true one. Only the nearest neighbours are listed, so longer bonds may be left out.", "The remaining notes are on the crystal's structure and ground state.", "r²SCAN+rVV10 puts Cu's and Ag's filled d levels too high, so such a compound's gap is typically 0.6 to 1.1 eV too narrow, and can close."], "caution": "Some of these results are doubtful; see the notes after them.", "values": {"host_band_gap_eV": 1.15, "stable_charges": [0, -1, -2], "further_charges_may_be_stable": true, "transition_levels": [{"charges": "0/-1", "above_valence_band_eV": null, "below_conduction_band_eV": null}, {"charges": "-1/-2", "above_valence_band_eV": 0.48, "below_conduction_band_eV": 0.67}]}, "structure": {"cell": {"a": 7.29, "b": 7.202, "c": 15.276, "alpha": 78.32, "beta": 89.96, "gamma": 76.75}, "sites": [["Cu", "2i", 0.0355, 0.3471, 0.3714], ["Cu", "2i", 0.447, 0.732, 0.8628], ["Ti", "2i", 0.2256, 0.4997, 0.4998], ["Ti", "2i", 0.2727, 0.5028, 0.9999], ["P", "2i", 0.0649, 0.2148, 0.1554], ["P", "2i", 0.4636, 0.6578, 0.6478], ["Se", "2i", 0.0088, 0.4596, 0.8848], ["Se", "2i", 0.0616, 0.2289, 0.529], ["Se", "2i", 0.0925, 0.0806, 0.2943], ["Se", "2i", 0.1534, 0.8667, 0.9257], ["Se", "2i", 0.2516, 0.5549, 0.3283], ["Se", "2i", 0.275, 0.4438, 0.6717], ["Se", "2i", 0.3191, 0.1395, 0.0716], ["Se", "2i", 0.4122, 0.8996, 0.7113], ["Se", "2i", 0.4393, 0.7597, 0.4997], ["Se", "2i", 0.4754, 0.612, 0.1003]], "relaxed_in": "r²SCAN+rVV10", "starting_structure": "a guess, made by putting other elements into another crystal's structure, and relaxing or resizing it with learned potentials"}, "ground_state": {"method": "r²SCAN+rVV10", "program": "our DFT code", "energy_above_hull_meV_per_atom": 0, "magnetic_order": "none"}, "notes_on_the_results": {"notes": ["Those differ slightly, which adds to the error of any difference between the runs, and can by itself fail a check.", "VASP then ran DD-RSH-CAM on five of the defect's structures and on the perfect cell, with the atoms held. Those are the states that were stable in r²SCAN or might become so, with any other spin that lay lowest in PBEsol but that neither of the two could hold, and the hybrid hasn't tested any other charge. The valence-band top is the perfect cell's highest level, moved by r²SCAN's step from its k-point to the true top, and the gap of 1.1 eV is DD-RSH-CAM's by our DFT code. DD-RSH-CAM's share of exact exchange falls from 100% at short range to 11% at long range, which is the inverse of the crystal's electronic permittivity, and is half way between at 0.4 Å. Where a band edge is made of d levels whose shell isn't full, DD-RSH-CAM's gap can be far too wide: by 1 to 3 eV in the monoxides from MnO to NiO (Liu et al., 2020, J. Phys.: Condens. Matter 32, 015502). In our tests it is 0.7 eV too wide in TiO₂, whose shell is empty, and in LiCoO₂, whose cobalt has no moment, it is 6.5 eV where HSE06 gives 4.2. In our tests DD-RSH-CAM gives Cu₂O its measured gap, but makes those of CuCl, CuBr and CuI 0.5 to 0.8 eV too wide.", "A carrier is widely spread in the hybrid. In so small a cell its exchange with itself and the size correction then make its level too deep, so that isn't settled. In our tests such acceptors came out 0.15 to 0.35 eV deeper than measured.", "A charge of +1 isn't counted, since its last carriers are probably the band's own, which only so small a cell holds near the defect.", "As the Fermi level rises through the gap, the defect's charge seems to go from +1 to 0, then −1, then −2. (+1/0) isn't settled, and came out 0.04 eV above the valence-band top and 1.10 eV below the conduction-band bottom. (0/−1) isn't settled, and came out 0.33 eV above the valence-band top and 0.82 eV below the conduction-band bottom. (−1/−2) lies 0.48 eV above the valence-band top and 0.67 eV below the conduction-band bottom.", "Counting from the valence-band top, the study from r²SCAN+rVV10's energies, in HSE06's gap of 0.9 eV, has (0/−1) at 0.04 eV; (−1/−2) at 0.72 eV. That puts (0/−1) 0.89 eV and (−1/−2) 0.21 eV below HSE06's conduction-band bottom.", "At a charge of −2, with one unpaired electron and 77% of the atoms' spin on one Cu, it has 5 Se at 2.48 to 2.60 Å and 2 Cu at 2.98 to 3.12 Å, where Ti had 6 Se at 2.48 to 2.71 Å and 2 Cu at 2.93 Å (of which 1 Se is now 3.22 Å away). At a charge of −1, with two unpaired electrons and 42% of the atoms' spin on one Cu, it has 6 Se at 2.50 to 3.02 Å and 1 Cu at 3.03 Å, where Ti had 6 Se at 2.48 to 2.71 Å and 2 Cu at 2.93 Å (of which 1 Cu is now 3.16 Å away). At a charge of 0, with three unpaired electrons, it has 6 Se at 2.50 to 3.04 Å and 1 Cu at 3.02 Å, where Ti had 6 Se at 2.48 to 2.71 Å and 2 Cu at 2.93 Å (of which 1 Cu is now 3.16 Å away). At a charge of +1, with two unpaired electrons, it has 6 Se at 2.51 to 2.75 Å and 1 Cu at 3.12 Å, where Ti had 6 Se at 2.48 to 2.71 Å and 2 Cu at 2.93 Å (of which 1 Cu is now 3.16 Å away).", "At a charge of 0, DD-RSH-CAM leaves a force of 1.0 eV/Å, net of any in the perfect cell, on an atom, so that state might gain up to some tenths of an eV by relaxing. At a charge of +1, 0 and −1 a carrier has a wide orbital, which in so small a cell gains up to 0.15 eV too much by exchange with itself, so it may be bound that much less.", "Where Cu has a partly filled d or f shell, its levels are less sure, since its structures and spins come from semilocal functionals, and a hybrid too can misplace such a shell. Not every starting structure settled in the search for a distortion that traps a hole at a charge of −3, so a lower state at a charge of −2 may have been missed.", "The closed shell at a charge of −3 didn't come out stable, but may be, since in r²SCAN the size correction and the valence-band top's move to HSE06's come to over two thirds of its level's height.", "In r²SCAN another spin lay about as low at a charge of 0 and −1. The hybrid may not have been run with that spin, so such a charge may be more stable than it seems here."], "on_the_method": {"known_error": "This sort of defect wasn't checked systematically, but donors' levels deeper than 0.1 eV were 0.4 eV from measured ones on average, and anion vacancies' 0.2 eV."}}, "run_times": {"this_property": ["Our DFT code, r²SCAN DFPT permittivity and Born charges with their ground state (32 atoms, 60 k-points, 120-point k-mesh for the density and further k-points of its own for the field's response): 12 min on 32 vCPUs (Intel Xeon).", "Our DFT code, RPA@r²SCAN dielectric matrix at one q-point with its ground state (32 atoms, 2 k-points, 3,186 empty bands, 100 eV screening cutoff): 10 min on 16 vCPUs (Intel Xeon).", "Our DFT code, DD-RSH-CAM single point (32 atoms, 12 k-points): 10 min on 32 vCPUs (Intel Xeon).", "Our DFT code, DD-RSH-CAM's screened stand-in single point with band energies (32 atoms, 12 k-points, bands at 2 k-points): 12 min on 32 vCPUs (Intel Xeon).", "Our DFT code, r²SCAN single point, 2 runs (32 atoms): 12 s (16 k-points) and 31 s (60 k-points) on 16 vCPUs (AMD EPYC).", "Our DFT code, r²SCAN single point with band energies, 3 runs (32 atoms): from 21 s (24 k-points, bands at 4 k-points) to 87 s (36 k-points, bands at 134 k-points) on 16 vCPUs, summing to 2.4 min.", "Our DFT code, HSE06 single point with band energies (32 atoms, 12 k-points, bands at 2 k-points): 5.8 min on 32 vCPUs (Intel Xeon).", "Our DFT code, HSE06 single point (32 atoms, 12 k-points): 4.2 min on 32 vCPUs (Intel Xeon).", "Our DFT code, r²SCAN DFPT permittivity and Born charges with their ground state (32 atoms, 12 k-points): 32 min on 16 vCPUs (AMD EPYC).", "Our DFT code, r²SCAN DFPT Γ-point phonons with their ground state (32 atoms, 12 k-points): 2.6 min on 16 vCPUs (AMD EPYC).", "pydefect, finite-size charge corrections, 27 runs: 2 to 3 s each on 4 vCPUs, summing to 64 s.", "Its runs, timed or not, include those on the perfect crystal, and the semilocal search for the defect's structures."]}}